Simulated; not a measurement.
{"series": "on bare Ir(111): MoO₂Cl₂ dissociates at its bond to L", "what_changes": "which ligand L reacts", "about": "These values are gathered from the members' own records, and the series may have further members that aren't given here. A pair of members is compared in the methods that have both. The methods disagree on it if two put it in opposite orders, each by more than any stated margin, and it's otherwise too close to tell if one is within that margin. Signs are counted likewise. A percentage is null where the mean size is within the margin. Agreement between methods doesn't show that they're right.", "quantities": [{"quantity": "the barrier from the lowest earlier minimum on the surface to the saddle, in eV", "methods_and_checks": ["Plane-wave PAW DFT on slabs in the DFT code, with no zero-point terms. A learned potential proposed the structures, r²SCAN+rVV10 converged them, and any other method is a single point on those. This sort of step missed our check against measurements. Against 10 barriers from the gas to the dissociation of H₂, CH₄ and NH₃ on elemental metals, derived from experiments, r²SCAN+rVV10 was off by 0.34 eV on average (55% of their mean size), and too low in 9. Of 24 differences over 0.3 eV between those cases, r²SCAN+rVV10 had the right sign in 24, and was off by 0.26 eV (35%) on average. Most of the references are for a rigid face, where ours relaxes. That of H₂ on Ru is on the way in from the gas, where ours is a later saddle. No precursor was checked. RPBE has no dispersion term, so can put a state that dispersion binds, as it does a large adsorbed molecule, far too high. The methods' agreement is therefore also counted without it."], "members": [{"member": "Cl", "note": "Its own record lists a doubt. Its path starts with one bond already parted, for which no saddle was located.", "r²SCAN+rVV10": 0.04, "rev-vdW-DF2": 0.04, "RPBE": 0.01}, {"member": "O", "note": "Its own record lists a doubt.", "r²SCAN+rVV10": 0.22, "rev-vdW-DF2": 0.19, "RPBE": 0.15}], "agreement": {"margin": 0.03, "all methods but RPBE": {"on_each_member's_sign": {"agree": 2, "disagree": 0}, "on_each_pair's_order": {"agree": 1, "disagree": 0}}, "all methods": {"on_each_member's_sign": {"agree": 1, "disagree": 0, "too_close_to_tell": 1}, "on_each_pair's_order": {"agree": 1, "disagree": 0}}, "rev-vdW-DF2 against r²SCAN+rVV10": {"on_each_member's_sign": {"agree": 2, "disagree": 0}, "on_each_pair's_order": {"agree": 1, "disagree": 0}, "mean_difference": -0.015, "mean_absolute_difference_as_percent_of_the_mean_size": 11.5, "mean_absolute_difference_in_changes_between_members_as_percent_of_their_mean_size": 16.7}, "RPBE against r²SCAN+rVV10": {"on_each_member's_sign": {"agree": 1, "disagree": 0, "too_close_to_tell": 1}, "on_each_pair's_order": {"agree": 1, "disagree": 0}, "mean_difference": -0.05, "mean_absolute_difference_as_percent_of_the_mean_size": 38.5, "mean_absolute_difference_in_changes_between_members_as_percent_of_their_mean_size": 22.2}}}, {"quantity": "the largest rise on the whole way from the reactants to the products, any desorption included, in eV", "methods_and_checks": ["Plane-wave PAW DFT on slabs in the DFT code, with no zero-point terms. A learned potential proposed the structures, r²SCAN+rVV10 converged them, and any other method is a single point on those. This sort of step missed our check against measurements. Against 10 barriers from the gas to the dissociation of H₂, CH₄ and NH₃ on elemental metals, derived from experiments, r²SCAN+rVV10 was off by 0.34 eV on average (55% of their mean size), and too low in 9. Of 24 differences over 0.3 eV between those cases, r²SCAN+rVV10 had the right sign in 24, and was off by 0.26 eV (35%) on average. Most of the references are for a rigid face, where ours relaxes. That of H₂ on Ru is on the way in from the gas, where ours is a later saddle. No precursor was checked. RPBE has no dispersion term, so can put a state that dispersion binds, as it does a large adsorbed molecule, far too high. The methods' agreement is therefore also counted without it."], "members": [{"member": "Cl", "note": "Its own record lists a doubt. Its path starts with one bond already parted, for which no saddle was located.", "r²SCAN+rVV10": 0.04, "rev-vdW-DF2": 0.04, "RPBE": 0.01}, {"member": "O", "note": "Its own record lists a doubt.", "r²SCAN+rVV10": 0.22, "rev-vdW-DF2": 0.19, "RPBE": 0.83}], "agreement": {"margin": 0.03, "all methods but RPBE": {"on_each_member's_sign": {"agree": 2, "disagree": 0}, "on_each_pair's_order": {"agree": 1, "disagree": 0}}, "all methods": {"on_each_member's_sign": {"agree": 1, "disagree": 0, "too_close_to_tell": 1}, "on_each_pair's_order": {"agree": 1, "disagree": 0}}, "rev-vdW-DF2 against r²SCAN+rVV10": {"on_each_member's_sign": {"agree": 2, "disagree": 0}, "on_each_pair's_order": {"agree": 1, "disagree": 0}, "mean_difference": -0.015, "mean_absolute_difference_as_percent_of_the_mean_size": 11.5, "mean_absolute_difference_in_changes_between_members_as_percent_of_their_mean_size": 16.7}, "RPBE against r²SCAN+rVV10": {"on_each_member's_sign": {"agree": 1, "disagree": 0, "too_close_to_tell": 1}, "on_each_pair's_order": {"agree": 1, "disagree": 0}, "mean_difference": 0.29, "mean_absolute_difference_as_percent_of_the_mean_size": 246.2, "mean_absolute_difference_in_changes_between_members_as_percent_of_their_mean_size": 355.6}}}, {"quantity": "the saddle's energy from the gas, in eV", "methods_and_checks": ["Plane-wave PAW DFT on slabs in the DFT code, with no zero-point terms. A learned potential proposed the structures, r²SCAN+rVV10 converged them, and any other method is a single point on those. This sort of step missed our check against measurements. Against 10 barriers from the gas to the dissociation of H₂, CH₄ and NH₃ on elemental metals, derived from experiments, r²SCAN+rVV10 was off by 0.34 eV on average (55% of their mean size), and too low in 9. Of 24 differences over 0.3 eV between those cases, r²SCAN+rVV10 had the right sign in 24, and was off by 0.26 eV (35%) on average. Most of the references are for a rigid face, where ours relaxes. That of H₂ on Ru is on the way in from the gas, where ours is a later saddle. No precursor was checked. RPBE has no dispersion term, so can put a state that dispersion binds, as it does a large adsorbed molecule, far too high. The methods' agreement is therefore also counted without it."], "members": [{"member": "Cl", "note": "Its own record lists a doubt. Its path starts with one bond already parted, for which no saddle was located.", "r²SCAN+rVV10": -2.44, "rev-vdW-DF2": -1.86, "RPBE": -0.25}, {"member": "O", "note": "Its own record lists a doubt.", "r²SCAN+rVV10": -1.31, "rev-vdW-DF2": -0.82, "RPBE": 0.83}], "agreement": {"margin": 0.03, "all methods but RPBE": {"on_each_member's_sign": {"agree": 2, "disagree": 0}, "on_each_pair's_order": {"agree": 1, "disagree": 0}}, "all methods": {"on_each_member's_sign": {"agree": 1, "disagree": 1}, "on_each_pair's_order": {"agree": 1, "disagree": 0}}, "rev-vdW-DF2 against r²SCAN+rVV10": {"on_each_member's_sign": {"agree": 2, "disagree": 0}, "on_each_pair's_order": {"agree": 1, "disagree": 0}, "mean_difference": 0.535, "mean_absolute_difference_as_percent_of_the_mean_size": 28.5, "mean_absolute_difference_in_changes_between_members_as_percent_of_their_mean_size": 8.0}, "RPBE against r²SCAN+rVV10": {"on_each_member's_sign": {"agree": 1, "disagree": 1}, "on_each_pair's_order": {"agree": 1, "disagree": 0}, "mean_difference": 2.17, "mean_absolute_difference_as_percent_of_the_mean_size": 115.5, "mean_absolute_difference_in_changes_between_members_as_percent_of_their_mean_size": 4.4}}}, {"quantity": "the reaction energy, in eV", "methods_and_checks": ["Plane-wave PAW DFT on slabs in the DFT code, with no zero-point terms. A learned potential proposed the structures, r²SCAN+rVV10 converged them, and any other method is a single point on those. This sort of step missed our check against measurements. Against 10 barriers from the gas to the dissociation of H₂, CH₄ and NH₃ on elemental metals, derived from experiments, r²SCAN+rVV10 was off by 0.34 eV on average (55% of their mean size), and too low in 9. Of 24 differences over 0.3 eV between those cases, r²SCAN+rVV10 had the right sign in 24, and was off by 0.26 eV (35%) on average. Most of the references are for a rigid face, where ours relaxes. That of H₂ on Ru is on the way in from the gas, where ours is a later saddle. No precursor was checked. RPBE has no dispersion term, so can put a state that dispersion binds, as it does a large adsorbed molecule, far too high. The methods' agreement is therefore also counted without it."], "members": [{"member": "Cl", "note": "Its own record lists a doubt.", "r²SCAN+rVV10": -2.7, "rev-vdW-DF2": -2.07, "RPBE": -0.38}, {"member": "O", "note": "Its own record lists a doubt. In RPBE another of its products lies lower.", "r²SCAN+rVV10": -1.64, "rev-vdW-DF2": -1.09, "RPBE": 0.57}], "agreement": {"margin": 0.03, "all methods but RPBE": {"on_each_member's_sign": {"agree": 2, "disagree": 0}, "on_each_pair's_order": {"agree": 1, "disagree": 0}}, "all methods": {"on_each_member's_sign": {"agree": 1, "disagree": 1}, "on_each_pair's_order": {"agree": 1, "disagree": 0}}, "rev-vdW-DF2 against r²SCAN+rVV10": {"on_each_member's_sign": {"agree": 2, "disagree": 0}, "on_each_pair's_order": {"agree": 1, "disagree": 0}, "mean_difference": 0.59, "mean_absolute_difference_as_percent_of_the_mean_size": 27.2, "mean_absolute_difference_in_changes_between_members_as_percent_of_their_mean_size": 7.5}, "RPBE against r²SCAN+rVV10": {"on_each_member's_sign": {"agree": 1, "disagree": 1}, "on_each_pair's_order": {"agree": 1, "disagree": 0}, "mean_difference": 2.27, "mean_absolute_difference_as_percent_of_the_mean_size": 104.4, "mean_absolute_difference_in_changes_between_members_as_percent_of_their_mean_size": 10.4}}}]}